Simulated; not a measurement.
{"material": "amorphous Si₇₉N₁₁H₁₀ at 2.283 g/cm³", "nominal_atomic_percent": {"H": 10.0, "N": 11.0, "Si": 79.0}, "how_its_cells_were_made": "Learned potentials (NEPs) cooled 6 melts of about 105 atoms (starting temperature 2500 to 3100 K) at 5.6 to 380 K/ps, at the stated density. Of several coolings of each, the amorphous one of lowest energy was annealed by the learned potential PET-MAD. The amorphous ones were 5 from NEP89 and 1 from the NEP fitted to PBEsol. VASP, in r²SCAN+rVV10 without spin, then relaxed each glass's atoms at 0 K. Springs hindered gas molecules from forming while it was hot. The density is an input. So fast a quench leaves far more dangling bonds than a real film has, and the composition may really crystallise or unmix.", "cell": "Number 6 of 6. One cell's values scatter about the glass's.", "atoms_in_the_cell": {"H": 11, "N": 11, "Si": 83}, "structure": {"method": "A learned potential's quench, last relaxed in r²SCAN+rVV10 by our DFT code.", "cubic_cell_side_angstrom": 12.199, "positions_angstrom": {"H": [[1.03, 2.97, 12.18], [10.18, 0.29, 11.62], [1.02, 0.7, 11.64], [9.82, 5.02, 11.59], [8.35, 10.82, 11.05], [0.11, 9.67, 10.08], [1.5, 9.1, 1.62], [2.96, 11.62, 7.59], [1.65, 2.15, 10.26], [0.27, 0.34, 9.63], [5.36, 2.87, 8.62]], "N": [[9.18, 10.04, 3.13], [0.34, 11.92, 6.0], [11.1, 8.87, 1.36], [0.98, 9.56, 7.62], [6.36, 3.39, 6.58], [0.23, 2.23, 7.36], [2.54, 10.59, 9.9], [10.21, 0.62, 7.61], [8.56, 7.63, 1.93], [6.55, 6.14, 6.28], [0.39, 11.98, 8.79]], "Si": [[2.81, 1.86, 9.38], [4.57, 6.44, 10.34], [0.79, 11.87, 2.42], [4.39, 5.68, 8.18], [4.38, 4.97, 3.88], [6.43, 4.87, 7.49], [9.43, 2.16, 8.02], [0.04, 5.52, 4.26], [0.63, 7.83, 7.68], [3.7, 8.84, 3.75], [11.93, 0.56, 7.41], [1.29, 6.04, 9.13], [8.11, 6.81, 10.84], [8.88, 4.47, 1.82], [5.19, 3.27, 5.27], [7.01, 10.43, 5.53], [11.37, 5.13, 8.98], [5.7, 6.11, 2.31], [8.62, 4.44, 4.17], [3.54, 1.77, 1.4], [11.75, 0.11, 4.41], [1.22, 4.88, 2.36], [10.65, 7.21, 8.21], [6.53, 9.56, 9.01], [3.4, 11.83, 9.01], [2.82, 3.3, 3.14], [5.83, 2.31, 1.44], [10.55, 2.0, 3.85], [7.68, 4.76, 9.6], [2.73, 10.91, 3.29], [5.73, 11.71, 9.01], [1.35, 8.26, 11.88], [0.98, 10.4, 9.13], [9.57, 7.51, 6.2], [1.94, 2.6, 7.33], [10.41, 2.69, 1.56], [8.26, 2.08, 4.4], [9.33, 1.42, 12.13], [10.76, 3.97, 5.05], [3.07, 2.21, 5.31], [5.08, 7.07, 6.48], [6.95, 0.01, 7.08], [7.4, 9.95, 3.28], [1.4, 6.34, 5.99], [6.25, 10.94, 1.46], [2.43, 6.37, 11.08], [7.29, 7.57, 3.15], [3.67, 10.23, 5.74], [2.37, 4.85, 7.49], [6.65, 4.42, 0.98], [5.79, 4.6, 10.99], [10.92, 7.4, 4.32], [0.02, 3.85, 0.62], [1.23, 10.36, 6.09], [6.09, 8.12, 10.75], [2.74, 10.25, 11.62], [9.13, 9.81, 6.27], [8.72, 10.18, 9.74], [6.55, 1.15, 10.42], [10.27, 10.55, 4.42], [6.05, 1.7, 3.69], [11.27, 5.39, 11.31], [2.23, 6.64, 1.17], [7.59, 2.15, 6.6], [9.18, 6.51, 0.73], [9.87, 8.56, 2.52], [0.24, 9.64, 2.16], [9.1, 11.49, 7.87], [4.52, 12.12, 2.47], [3.36, 6.84, 4.9], [4.94, 9.42, 0.16], [4.87, 2.71, 10.03], [5.55, 9.26, 6.88], [0.07, 9.2, 4.4], [11.19, 7.76, 12.12], [1.99, 0.2, 0.47], [4.23, 7.78, 1.69], [9.88, 8.22, 10.17], [7.83, 6.43, 5.16], [8.5, 2.51, 10.13], [4.02, 0.13, 4.83], [7.14, 0.66, 0.41], [11.18, 3.47, 7.34]]}}, "density": {"method": "It's an input.", "g_per_cm3": 2.28}, "pressure": {"method": "The static pressure at that density, in r²SCAN+rVV10 by our DFT code.", "known_error": "It was within 1.5 GPa of VASP's in 19 films. It depends on the quench, and isn't a prediction of a deposited film's stress.", "gpa": 1.9}, "thermal_conductivity": {"method": "Calculated by the harmonic theory of Allen and Feldman, in r²SCAN+rVV10 without spin, by our plane-wave PAW DFT code. That relaxed the cell's atoms again at its volume, to 0.003 eV/Å, and found its force constants by perturbation theory, at 500 eV and the k-point (¼, ¼, ¼). They were interpolated to 4×4×4 wavevectors, with the long-ranged forces of the Born charges. A mode's diffusivity sums its couplings to the others by the heat flux, and we gave that sum's delta function a Gaussian's standard deviation of 1.2 meV, which is four spacings of the lower half of the modes. The modes have Bose–Einstein statistics, and the structure is frozen at every temperature. Anharmonicity, the long free paths of sound waves, any electrons' heat and a film's interfaces are left out.", "known_error": "It failed its check, and can read far too low. For 17 films of silicon nitride, silicon and carbon at room temperature, it gave a median 0.7 of the measured value, and 0.4 to 1.0 for eight in ten. It told them apart no better than one constant does. Hydrogenated silicon came out at a third of the measured value, and a bulk diamond-like carbon at under a tenth. Three carbon films read 0.8 to 1.5 at room temperature, and 0.4 to 0.9 at 100 K.", "cautions": ["Some of these results are doubtful; see the notes after them."], "at_300_k_w_per_m_k": 0.685, "along_x_y_and_z_at_300_k_w_per_m_k": [0.653, 0.725, 0.677], "by_temperature_w_per_m_k": {"100 K": 0.393, "150 K": 0.525, "200 K": 0.605, "250 K": 0.654, "300 K": 0.685, "400 K": 0.72, "500 K": 0.739, "600 K": 0.749}, "notes_on_the_results": {"cautions": ["In this cell, halving or doubling the Gaussian changes the value at 100 K by 14%."]}}, "dielectric_response": {"method": "Perturbation theory in r²SCAN+rVV10 by our DFT code, on a shifted 2×2×2 mesh, with the ions' part from the harmonic modes at Γ. One soft mode can dominate that part in a cell.", "known_error": "These weren't checked against measurements, and defect levels in a quenched cell's gap can inflate them. In 16 cells the electronic constant was a median 7% above that of a method in VASP, and the static one 11%.", "electronic_dielectric_constant": 13.5, "static_dielectric_constant": 15.6, "mean_born_charges_e": {"H": -0.57, "N": -3.37, "Si": 0.52}}, "run_times": ["r²SCAN+rVV10 relaxation, perturbation theory with a field and Allen–Feldman sums in our DFT code (105 atoms): 1,027 s on 16 vCPUs (AMD EPYC)."]}